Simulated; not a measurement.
{"formula": "MgCu2Si", "space_group": "Cmcm", "property": "electric field gradients and quadrupole couplings", "method": {"name": "r²SCAN", "program": "dft", "known_error": "In our tests on 74 crystals, 83 quadrupole couplings of various elements lay typically 10% from the measured ones, and within 25% four times in five, though small ones can be far off."}, "notes": ["The gradients are for atoms at rest. Vzz is the tensor's principal value of largest size. A coupling is the size of eQVzz/h, for the isotope's tabulated quadrupole moment Q (Stone, IAEA, INDC(NDS)-0833, 2021)."], "caution": "Some of these results are doubtful; see the notes after them.", "structure": {"cell": {"a": 3.842, "b": 9.054, "c": 6.613}, "sites": [["Mg", "4c", 0, 0.0619, 0.25], ["Cu", "8f", 0, 0.3539, 0.0608], ["Si", "4c", 0, 0.7717, 0.25]], "relaxed_in": "r²SCAN", "starting_structure": "a calculated one from the Alexandria database"}, "values": {"sites": {"Mg": {"Vzz_1e21_V_per_m2": 0.78, "asymmetry": 0.83, "isotope": "25Mg", "quadrupole_coupling_size_MHz": 3.74, "highest_NQR_line_MHz": 1.02}, "Cu": {"Vzz_1e21_V_per_m2": -2.4, "asymmetry": 0.3, "Vzz_axis": "towards a neighbouring Cu", "isotope": "63Cu", "quadrupole_coupling_size_MHz": 12.8, "highest_NQR_line_MHz": 6.48}, "Si": {"Vzz_1e21_V_per_m2": 1.44, "asymmetry": 0.51}}}, "ground_state": {"method": "r²SCAN", "program": "dft", "energy_above_hull_meV_per_atom": 110, "magnetic_order": "none"}, "notes_on_the_results": {"notes": ["By Löwdin's projections, Cu's d orbitals hold 9.75 electrons, and dxy + dx²−y² − (dxz + dyz)/2 − dz² is +0.05, with z along the axis of Vzz. These counts move charge from anions to cations, so they compare only between sites with like neighbours, and to about 0.03 electron. A positive imbalance makes Vzz more positive, but uneven p orbitals, which aren't counted, often outweigh it.", "At Mg and Si, a coarser mesh of k-points may change the gradient by up to a quarter, or by 0.04 × 10²¹ V/m² where it is small.", "Where the asymmetry is near 1, Vzz's sign and axis say little."]}, "run_times": {"this_property": ["r²SCAN single point with electric field gradients, 2 runs (8 atoms): 15 s (1,728 k-points) and 22 s (3,402 k-points) on 16 vCPUs (Intel Xeon).", "r²SCAN single point (8 atoms, 800 k-points): 28 s on 4 vCPUs (AMD EPYC).", "Together these used 12 vCPU-minutes."]}}